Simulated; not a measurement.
{"formula": "BeO", "space_group": "P6_3mc", "property": "point defect", "of": {"defect": "O vacancy"}, "method": {"name": "HSE06 supercell at one k-point, with the atoms relaxed from where r²SCAN left them after a search in PBEsol, and corrected for its size, with r²SCAN's changes of energy in a larger supercell of 224 atoms", "program": "VASP 6.6.1, with our DFT code for the band gap and the permittivities, and pydefect 0.10.1 for the correction", "known_error": "Seven anion vacancies' levels were 0.5 eV from measured ones on average; those tests had no larger supercell and no relaxation in the hybrid."}, "notes": ["Charges from +2 to −4 were calculated, in a supercell of 104 atoms whose images lie 9.7 Å apart. There, at one mean-value k-point, away from Γ, VASP relaxed 19 defect structures with PBEsol, and then, with r²SCAN, the best at each charge that the defect held. A relaxation stops, often at its first step in the second functional, once it is predicted to gain under 4 meV more in the first or 8 meV in the second, and that gain is counted. One that runs out of steps may have up to 50 meV left. The size correction (after Kumagai and Oba) uses a static permittivity of 6.7 to 7.5 by axis.", "The study in r²SCAN has these doubts. A charge more negative than −2 would be unusual for this defect, and isn't counted. Its last electrons may be trapped on the host's atoms beside it. Whether a charge more negative than −2 is stable isn't known, since that turns on an energy that this method can't give. The hybrid started only from its structures, so a level beside a charge of −4 isn't settled here either.", "The remaining notes are on the crystal's structure and ground state.", "The gap in r²SCAN is typically 20 to 30% too narrow, by our tests."], "caution": "Some of these results are doubtful; see the notes after them.", "values": {"host_band_gap_eV": 9.57, "stable_charges": [2, 1, 0, -2], "further_charges_may_be_stable": true, "transition_levels": [{"charges": "+2/+1", "above_valence_band_eV": 3.99, "below_conduction_band_eV": 5.58}, {"charges": "+1/0", "above_valence_band_eV": 4.1, "below_conduction_band_eV": 5.48}, {"charges": "0/-2", "above_valence_band_eV": 8.41, "below_conduction_band_eV": 1.16}], "capture_of_a_carrier": {"charge_before": 1, "captures": "electron", "zero_phonon_line_eV": 5.48, "relaxation_energy_eV": 1.91, "mean_phonon_energy_meV": 90, "huang_rhys_factor": 21.3, "classical_barrier_to_nonradiative_capture_eV": 1.66, "emission_peak_if_radiative_eV": 3.56, "emission_width_at_300_K_eV": 1.01}}, "structure": {"cell": {"a": 2.691, "c": 4.37}, "sites": [["Be", "2b", "1/3", "2/3", 0], ["O", "2b", "1/3", "2/3", 0.3777]], "relaxed_in": "r²SCAN", "starting_structure": "a measured one from the Crystallography Open Database"}, "ground_state": {"method": "r²SCAN", "program": "our DFT code", "energy_above_hull_meV_per_atom": 0, "magnetic_order": "none"}, "notes_on_the_results": {"notes": ["VASP then relaxed the perfect cell and seven of the defect's structures in HSE06, on the same lattice. The perfect cell's atoms hardly moved. The valence-band top is the perfect cell's highest level, moved by r²SCAN's step from its k-point to the true top, and the gap of 9.6 eV is HSE06's by our DFT code.", "With r²SCAN, VASP also relaxed the states that are stable or nearly so in a larger supercell, of 224 atoms whose images lie 12.5 Å apart, and corrected them likewise. That changed their energies by −0.14 eV at +2, −0.04 eV at +1, +0.01 eV at 0, −0.02 eV at −1, −0.06 eV at −2, −0.20 eV at −3 and −0.33 eV at −4. HSE06 wasn't run in that cell, and its energies at those charges are given the same changes. A still larger cell might move a level by up to as much again, either way.", "As the Fermi level rises through the gap, the defect's charge seems to go from +2 to +1, then 0, then −2, then −4. (+2/+1) lies 3.99 eV above the valence-band top and 5.58 eV below the conduction-band bottom. (+1/0) lies 4.10 eV above the valence-band top and 5.48 eV below the conduction-band bottom. (0/−2) lies 8.41 eV above the valence-band top and 1.16 eV below the conduction-band bottom. It takes more than one electron at once (negative U), and there the charge −1 lies 0.15 eV higher. (−2/−4) isn't settled, and came out 8.79 eV above the valence-band top and 0.78 eV below the conduction-band bottom. It takes more than one electron at once (negative U), and there the charge −3 lies 0.20 eV higher.", "Counting from the valence-band top, the study from r²SCAN's energies, in the same gap, has (+2/+1) at 4.07 eV; (+1/0) at 4.24 eV; (0/−2) at 8.51 eV; (−2/−4) at 8.89 eV. Not all of that study's levels are settled.", "At a charge of +2, its 4 nearest Be (at first 1.64 Å away) move about 0.45 Å outwards. At a charge of +1, with one unpaired electron and 57% of the atoms' spin on four Be, its 4 nearest Be (at first 1.64 Å away) move about 0.2 Å outwards. At a charge of 0, its 4 nearest Be (at first 1.64 Å away) move about 0.05 Å inwards. At a charge of −2, its 4 nearest Be (at first 1.64 Å away) move by up to 0.1 Å outwards and 0.5 Å inwards. At a charge of −4, its 4 nearest Be (at first 1.64 Å away) move by up to 0.7 Å inwards.", "The defect's own relaxation in HSE06 gained 0.01 eV at +2, 0.01 eV at +1, 0.00 eV at 0, 0.01 eV at −1, 0.01 eV at −2, 0.02 eV at −3 and 0.02 eV at −4.", "At a charge of +1 the defect can capture an electron from the conduction-band bottom, which frees 5.48 eV. The atoms then move, by 1.4 amu^½ Å in mass-weighted distance, and give 1.91 eV to phonons, so the emission peaks at 3.56 eV. Of that relaxation, 0.44 eV is the correction for the cell's size, mostly for the ions' polarisation beyond it. The motion and its forces are only those within the cell. By the forces that set off that motion, the phonons' mean energy is 90 meV, and so the Huang–Rhys factor is 21. That makes the band 0.98 eV wide at half its height in the cold, and 1.01 eV at 300 K. The two states' parabolas cross 1.7 eV up, which is the classical barrier to capture without light. Any error in HSE06's gap passes into these energies. Stiff modes rule the phonons' mean energy, so the Huang–Rhys factor is a lower bound. In our one test, HSE06 put the emission of C in GaN 0.6 eV too low.", "The charge +1 is stable by only 0.05 eV, which is within this method's error, so it may not be stable at all. HSE06 often makes so wide a gap too narrow, by a few tenths of an eV or, in the widest, by over 2 eV, so levels may lie further from one edge or both than is given, and one just inside the true gap may be missed."]}, "run_times": {"this_property": ["Our DFT code, r²SCAN single point (4 atoms, 486 k-points): 7 s on 4 vCPUs (Intel Xeon Platinum 8259CL).", "Our DFT code, HSE06 single point (4 atoms, 245 k-points): 2 s on 16 vCPUs (AMD EPYC).", "Our DFT code, r²SCAN single point with band energies (4 atoms, 847 k-points, bands at 4 k-points): 4 s on 4 vCPUs (AMD EPYC).", "Our DFT code, r²SCAN DFPT Γ-point phonons, permittivity and Born charges with their ground state (4 atoms, 486 k-points, 486-point k-mesh for the density and further k-points of its own for the field's response): 9 s on 4 vCPUs (AMD EPYC).", "pydefect, finite-size charge corrections, 35 runs: 1 to 3 s each on 4 vCPUs, summing to 83 s.", "Its runs, timed or not, include those on the perfect crystal, and the semilocal search for the defect's structures."]}}